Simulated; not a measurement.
{"formula": "Sc3SbN2", "space_group": "P6_3/mmc", "property": "electric field gradients and quadrupole couplings", "method": {"name": "r²SCAN", "program": "dft", "known_error": "In our tests on 74 crystals, 83 quadrupole couplings of various elements lay typically 10% from the measured ones, and within 25% four times in five, though small ones can be far off."}, "notes": ["The gradients are for atoms at rest. Vzz is the tensor's principal value of largest size. A coupling is the size of eQVzz/h, for the isotope's tabulated quadrupole moment Q (Stone, IAEA, INDC(NDS)-0833, 2021). A site's number counts its element's sites in the structure's order.", "Spin–orbit coupling is left out, which can move the gradients at and beside Sb. In our tests it moved some heavy elements' by next to nothing, and Bi's in Bi₂Se₃ by over half."], "caution": "Some of these results are doubtful; see the notes after them.", "structure": {"cell": {"a": 3.294, "c": 19.064}, "sites": [["Sc", "2a", 0, 0, 0], ["Sc", "4f", "1/3", "2/3", 0.1277], ["Sb", "2b", 0, 0, 0.25], ["N", "4f", "1/3", "2/3", 0.5696]], "relaxed_in": "r²SCAN", "starting_structure": "a calculated one from the Open Quantum Materials Database"}, "values": {"sites": {"Sc1": {"Vzz_1e21_V_per_m2": 0.27, "asymmetry": 0.0, "isotope": "45Sc", "quadrupole_coupling_size_MHz": 1.45, "highest_NQR_line_MHz": 0.311}, "Sc2": {"Vzz_1e21_V_per_m2": 1.4, "asymmetry": 0.0, "isotope": "45Sc", "quadrupole_coupling_size_MHz": 7.44, "highest_NQR_line_MHz": 1.59}, "Sb": {"Vzz_1e21_V_per_m2": -28.1, "asymmetry": 0.0, "Vzz_axis": "along c", "isotope": "121Sb", "quadrupole_coupling_size_MHz": 369, "highest_NQR_line_MHz": 111}, "N": {"Vzz_1e21_V_per_m2": 0.27, "asymmetry": 0.0, "isotope": "14N", "quadrupole_coupling_size_MHz": 0.133, "highest_NQR_line_MHz": 0.1}}}, "ground_state": {"method": "r²SCAN", "program": "dft", "energy_above_hull_meV_per_atom": 156, "magnetic_order": "none"}, "notes_on_the_results": {"notes": ["By Löwdin's projections, Sb's p orbital along the axis of Vzz holds 1.44 electrons, and the two across it 1.12 each on average. These counts move charge from anions to cations, so they compare only between sites with like neighbours, and to about 0.03 electron. In our tests such counts followed large changes of a gradient, but not always those of about 10%.", "At Sc1, Sc2 and N, a coarser mesh of k-points may change the gradient by up to a quarter, or by 0.04 × 10²¹ V/m² where it is small."]}, "run_times": {"this_property": ["r²SCAN single point with electric field gradients (12 atoms, 1,444 k-points): 9 s on 16 vCPUs (AMD EPYC).", "r²SCAN single point with electric field gradients (12 atoms, 675 k-points): 12 s on 4 vCPUs (AMD EPYC).", "r²SCAN single point (12 atoms, 675 k-points): 21 s on 4 vCPUs (AMD EPYC).", "Together these used 4.6 vCPU-minutes."]}}